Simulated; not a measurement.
{"series": "Hf on the Ga site of amorphous InGa₃Zn₂O₈ in a stack of amorphous HfO₂ on amorphous InGa₃Zn₂O₈, by its depth at interface 1, amorphous InGa₃Zn₂O₈ under amorphous HfO₂", "what_changes": "its depth, and with it the local bonds and strain, and the potential of any built-in field, which in a glass is an accident of this small cell", "about": "These values are gathered from the members' own records, and the series may have further members that aren't given here. A pair of members is compared in the methods that have both. The methods disagree on it if two put it in opposite orders, each by more than any stated margin, and it's otherwise too close to tell if one is within that margin. Signs are counted likewise. A percentage is null where the mean size is within the margin. Agreement between methods doesn't show that they're right.", "quantities": [{"quantity": "the formation energy of charge +1, in eV, with atoms exchanged with their elements and the Fermi level at the valence edge of amorphous InGa₃Zn₂O₈", "methods_and_checks": ["Plane-wave PAW DFT, with waves that fade out about a cutoff of 510 eV and end at 561, the one k-point (¼, ¼, ¼) and 0.01 eV of Gaussian smearing. The meta-GGA r²SCAN and the screened hybrid HSE06 each relaxed all the atoms, at a fixed lattice. Each cell is a periodic stack of 200 to 350 atoms or so, and a charge's images are corrected for in a model of layered dielectrics. Each charge has the lowest form that a search found near that site with the charge kept at the defect. Where a level lies outside the stack's gap, one of its charges is only metastable, and may lie several eV over a form that gives its carrier to the bands. A layer's band edges are calculated apart, in the same functional on a k-mesh, and lined up by the potential at its inner atoms. They are the bulk material's, and lack a thin layer's confinement, though a monolayer's are those of the lone sheet. A crystal's have r²SCAN's shift from spin–orbit coupling, which nothing else has, and a glass's lie in the tails of its bands. Against 10 measured levels of dangling bonds at Si and SiC under SiO₂, HSE06 was 0.58 eV off on average (28% of the gap). That failed our check, as it did no better between like cases than predicting no change. On Si its +1/0 levels were on average 0.31 eV too low (28%), and its 0/−1 levels 0.13 eV too high (12%). On SiC those of a C adatom over a second-layer C, which may not be the measured centre, were 2.01 eV too high (62%). Against 46 measured levels of main-group defects in bulk crystals, placed in the middle of such stacks' channels, HSE06 gave a value for 43, and was 0.13 eV off on average (7% of the gap). That missed our marks, but beat predicting no change between like cases. Against 24 measured levels of transition metals placed likewise, HSE06 was 0.18 eV off on average (13% of the gap). That passed our check. Against 9 measured levels in insulators, which are less surely assigned, HSE06 gave a value for 7, and was 0.54 eV off on average (8% of the insulator's calculated gap), mostly too low. That missed our marks, but beat predicting no change between like cases. Against 36 measured valence offsets at insulators, HSE06 was 0.73 eV off on average (36% of their size), mostly too low. That missed our marks, but beat predicting no change between like cases. HSE06's isotropic hyperfine couplings were a median of 22% from 9 measured ones. That missed our marks, but beat predicting no change between like cases."], "members": [{"member": "6.2 Å into the amorphous InGa₃Zn₂O₈ from interface 1, amorphous InGa₃Zn₂O₈ under amorphous HfO₂ (at Ga8, which was bonded to five O)", "HSE06": -7.11, "HISS": -7.99, "r²SCAN": -6.27}, {"member": "3.8 Å into the amorphous InGa₃Zn₂O₈ from interface 1, amorphous InGa₃Zn₂O₈ under amorphous HfO₂ (at Ga5, which was bonded to five O)", "HSE06": -7.35, "HISS": -8.29, "r²SCAN": -6.47}, {"member": "2.8 Å into the amorphous InGa₃Zn₂O₈ from interface 1, amorphous InGa₃Zn₂O₈ under amorphous HfO₂ (at Ga12, which was bonded to four O)", "note": "In HSE06's charge +1 the stack has rebonded well beyond the defect, and an atom over 5 Å away has moved by over 1 Å. Its energy and levels include that rearrangement. In HSE06's charge +1 the atoms that have moved or rebonded reach nearly or right across the cell, so that form may need its own periodic images. ", "HSE06": -6.64, "HISS": -7.62, "r²SCAN": -5.7}, {"member": "1.4 Å into the amorphous InGa₃Zn₂O₈ from interface 1, amorphous InGa₃Zn₂O₈ under amorphous HfO₂ (at Ga21, which was bonded to five O)", "note": "In HSE06 these atoms have left their sites in the clean stack, by up to 1.6 Å: in charge +1, Zn42. The energies and levels of such a charge include that rearrangement. In charge +1 the atoms ended in different forms in HSE06 and r²SCAN, so part of their difference is one of structure. In HSE06's charge +1 the stack has rebonded well beyond the defect, and an atom over 5 Å away has moved by over 1 Å. Its energy and levels include that rearrangement. In HSE06's charge +1 the atoms that have moved or rebonded reach nearly or right across the cell, so that form may need its own periodic images. ", "HSE06": -8.42, "HISS": -9.35, "r²SCAN": -6.73}, {"member": "1.3 Å into the amorphous InGa₃Zn₂O₈ from interface 1, amorphous InGa₃Zn₂O₈ under amorphous HfO₂ (at Ga15, which was bonded to five O)", "note": "In HSE06 these atoms have left their sites in the clean stack, by up to 1.6 Å: in charge +1, Zn42. The energies and levels of such a charge include that rearrangement. In HSE06's charge +1 the stack has rebonded well beyond the defect, and an atom over 5 Å away has moved by over 1 Å. Its energy and levels include that rearrangement. In HSE06's charge +1 the atoms that have moved or rebonded reach nearly or right across the cell, so that form may need its own periodic images. ", "HSE06": -7.75, "HISS": -8.52, "r²SCAN": -6.97}], "agreement": {"margin": 0.05, "all methods": {"on_each_member's_sign": {"agree": 5, "disagree": 0}, "on_each_pair's_order": {"agree": 9, "disagree": 1}}, "HISS against HSE06": {"on_each_member's_sign": {"agree": 5, "disagree": 0}, "on_each_pair's_order": {"agree": 10, "disagree": 0}, "mean_difference": -0.9, "mean_absolute_difference_as_percent_of_the_mean_size": 12.1, "mean_absolute_difference_in_changes_between_members_as_percent_of_their_mean_size": 11.4}, "r²SCAN against HSE06": {"on_each_member's_sign": {"agree": 5, "disagree": 0}, "on_each_pair's_order": {"agree": 9, "disagree": 1}, "mean_difference": 1.03, "mean_absolute_difference_as_percent_of_the_mean_size": 13.8, "mean_absolute_difference_in_changes_between_members_as_percent_of_their_mean_size": 45.7}}}]}